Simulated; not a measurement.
{"material": "amorphous Ga₀.₇Y₀.₃O₁.₅ on 4H-SiC", "family": "amorphous insulators on GaN and silicon carbide", "design": {"channel": "4H-SiC", "host": "Ga", "guest": "Y", "share": 0.3, "nitrogen": 0}, "what": "one periodic stack of amorphous Ga₀.₇Y₀.₃O₁.₅ and 4H-SiC(0001), with two interfaces", "formula": "Ga31Y13C120H24O78Si120", "method": "Quenched from the melt with the learned potential PET-MAD, and partly relaxed in r²SCAN with the channel's inner planes held. The barriers use this stack's line-up, HSE06 edges for the channel, and dielectric-dependent PBE0 edges for the vibrating glass. The channel is two mirrored halves, whose backs are capped with hydrogen and face each other across a gap.", "check_against_measurements": {"summary": "Barriers for holes were compared with 18 photoemission values from three groups, mostly of simple oxides on GaN. A change of insulator within one group's values was 0.63 eV off, against 1.03 eV for predicting no change, but among the metal oxides alone it was hardly better than predicting no change. Barriers for electrons failed the same check (1.6 eV off, no better than no change), and oxynitrides, the interface's own dipole and the other properties are unchecked.", "properties": {"barrier for holes": {"bar": "missed, with an error in a change of 0.63 eV, where 0.5 was allowed and predicting no change gives 1.03", "least_change_taken_as_resolved": "0.65 eV"}}, "failed": {"barrier for electrons": "an error in a change of 1.63 eV, against a bar of 0.50 and 1.60 for predicting no change"}}, "known_limit": "Against 12 measured cases on GaN and SiC, ten of this method's conduction edges were within about 0.8 eV, as often high as low. MgO's was about 3 eV too low, and that of an oxide of Al and Ti 1.5 eV too high. So a change in the barrier for electrons between insulators was no better than predicting none.", "caveats": ["By our own rule, a cell is partly crystallised if its cations' strongest Bragg peak is over half a perfect crystal's. Glassy ones have 0.15 to 0.4 of it, and some lie between.", "The hybrid's gaps of these glasses can miss those of real films by about 2 eV either way. Silica's is 9.9 eV against a measured 8.9 (Afanas'ev and Stesmans, 2000), and MgO's barriers on GaN are 2.3 eV for holes and 0.1 for electrons, against a measured 1.2 and 2.8 (Supardan and colleagues, 2019)."], "quench_ps": 13.8, "partly_crystallised": false, "strongest_bragg_peak_of_the_cations": 0.238, "barriers_ev": {"electrons": -0.36, "holes": 2.433}, "r2scan_gap_at_one_k_point_ev": 2.217, "largest_force_left_ev_angstrom": 0.068, "structure_from_learned_potential": {"lattice_angstrom": [[9.228, 5.328, 0.0], [-9.228, 5.328, 0.0], [0.0, 0.0, 45.944]], "sites_fractional": [["Si", 0.0006, 0.5047, 0.5972], ["Si", 0.1668, 0.8356, 0.595], ["Si", 0.9997, 0.0012, 0.5967], ["Si", 0.1654, 0.3328, 0.5981], ["Si", 0.332, 0.6672, 0.5983], ["Si", 0.3326, 0.1683, 0.5959], ["Si", 0.4989, 0.5016, 0.5983], ["Si", 0.6697, 0.8345, 0.5953], ["Si", 0.4984, 0.0027, 0.5959], ["Si", 0.6636, 0.3329, 0.5971], ["Si", 0.8327, 0.6679, 0.5959], ["Si", 0.8313, 0.1679, 0.5972], ["C", 0.1673, 0.6687, 0.5828], ["C", 0.3326, 0.0017, 0.5822], ["C", 0.1654, 0.168, 0.5832], ["C", 0.3316, 0.5002, 0.5841], ["C", 0.4999, 0.8343, 0.5837], ["C", 0.4989, 0.3355, 0.5833], ["C", 0.6659, 0.6659, 0.5828], ["C", 0.8349, 0.003, 0.5827], ["C", 0.6654, 0.1676, 0.5826], ["C", 0.8326, 0.5007, 0.5834], ["C", 0.9995, 0.8347, 0.5824], ["C", 0.0004, 0.3362, 0.5842], ["Si", 0.1668, 0.6666, 0.5418], ["Si", 0.3333, 0.0004, 0.5413], ["Si", 0.1663, 0.1671, 0.5419], ["Si", 0.3328, 0.4999, 0.5425], ["Si", 0.4997, 0.8332, 0.5421], ["Si", 0.4999, 0.334, 0.5421], ["Si", 0.6662, 0.666, 0.5417], ["Si", 0.8338, 0.0008, 0.5417], ["Si", 0.6665, 0.1668, 0.5418], ["Si", 0.8332, 0.4999, 0.542], ["Si", 0.9997, 0.8337, 0.5415], ["Si", 0.0003, 0.3341, 0.5424], ["C", 0.1667, 0.5, 0.5281], ["C", 0.3333, 0.8333, 0.5281], ["C", 0.1667, 1.0, 0.5281], ["C", 0.3333, 0.3333, 0.5281], ["C", 0.5, 0.6667, 0.5281], ["C", 0.5, 0.1667, 0.5281], ["C", 0.6667, 0.5, 0.5281], ["C", 0.8333, 0.8333, 0.5281], ["C", 0.6667, 1.0, 0.5281], ["C", 0.8333, 0.3333, 0.5281], ["C", 0.0, 0.6667, 0.5281], ["C", 0.0, 0.1667, 0.5281], ["Si", 0.1667, 0.5, 0.4869], ["Si", 0.3333, 0.8333, 0.4869], ["Si", 0.1667, 1.0, 0.4869], ["Si", 0.3333, 0.3333, 0.4869], ["Si", 0.5, 0.6667, 0.4869], ["Si", 0.5, 0.1667, 0.4869], ["Si", 0.6667, 0.5, 0.4869], ["Si", 0.8333, 0.8333, 0.4869], ["Si", 0.6667, 1.0, 0.4869], ["Si", 0.8333, 0.3333, 0.4869], ["Si", 0.0, 0.6667, 0.4869], ["Si", 0.0, 0.1667, 0.4869], ["C", 0.1667, 0.6667, 0.4731], ["C", 0.3333, 0.0, 0.4731], ["C", 0.1667, 0.1667, 0.4731], ["C", 0.3333, 0.5, 0.4731], ["C", 0.5, 0.8333, 0.4731], ["C", 0.5, 0.3333, 0.4731], ["C", 0.6667, 0.6667, 0.4731], ["C", 0.8333, 0.0, 0.4731], ["C", 0.6667, 0.1667, 0.4731], ["C", 0.8333, 0.5, 0.4731], ["C", 0.0, 0.8333, 0.4731], ["C", 0.0, 0.3333, 0.4731], ["Si", 0.1667, 0.6667, 0.4321], ["Si", 0.3333, 0.0, 0.4321], ["Si", 0.1667, 0.1667, 0.4321], ["Si", 0.3333, 0.5, 0.4321], ["Si", 0.5, 0.8333, 0.4321], ["Si", 0.5, 0.3333, 0.4321], ["Si", 0.6667, 0.6667, 0.4321], ["Si", 0.8333, 0.0, 0.4321], ["Si", 0.6667, 0.1667, 0.4321], ["Si", 0.8333, 0.5, 0.4321], ["Si", 0.0, 0.8333, 0.4321], ["Si", 0.0, 0.3333, 0.4321], ["C", 1.0, 0.5, 0.4185], ["C", 0.1667, 0.8333, 0.4185], ["C", 0.0, 0.0, 0.4185], ["C", 0.1667, 0.3333, 0.4185], ["C", 0.3333, 0.6667, 0.4185], ["C", 0.3333, 0.1667, 0.4185], ["C", 0.5, 0.5, 0.4185], ["C", 0.6667, 0.8333, 0.4185], ["C", 0.5, 1.0, 0.4185], ["C", 0.6667, 0.3333, 0.4185], ["C", 0.8333, 0.6667, 0.4185], ["C", 0.8333, 0.1667, 0.4185], ["Si", 1.0, 0.5, 0.3773], ["Si", 0.1667, 0.8333, 0.3773], ["Si", 0.0, 0.0, 0.3773], ["Si", 0.1667, 0.3333, 0.3773], ["Si", 0.3333, 0.6667, 0.3773], ["Si", 0.3333, 0.1667, 0.3773], ["Si", 0.5, 0.5, 0.3773], ["Si", 0.6667, 0.8333, 0.3773], ["Si", 0.5, 1.0, 0.3773], ["Si", 0.6667, 0.3333, 0.3773], ["Si", 0.8333, 0.6667, 0.3773], ["Si", 0.8333, 0.1667, 0.3773], ["C", 0.1667, 0.6667, 0.3635], ["C", 0.3333, 0.0, 0.3635], ["C", 0.1667, 0.1667, 0.3635], ["C", 0.3333, 0.5, 0.3635], ["C", 0.5, 0.8333, 0.3635], ["C", 0.5, 0.3333, 0.3635], ["C", 0.6667, 0.6667, 0.3635], ["C", 0.8333, 0.0, 0.3635], ["C", 0.6667, 0.1667, 0.3635], ["C", 0.8333, 0.5, 0.3635], ["C", 0.0, 0.8333, 0.3635], ["C", 0.0, 0.3333, 0.3635], ["H", 0.1667, 0.6667, 0.3402], ["H", 0.3333, 0.0, 0.3402], ["H", 0.1667, 0.1667, 0.3402], ["H", 0.3333, 0.5, 0.3402], ["H", 0.5, 0.8333, 0.3402], ["H", 0.5, 0.3333, 0.3402], ["H", 0.6667, 0.6667, 0.3402], ["H", 0.8333, 0.0, 0.3402], ["H", 0.6667, 0.1667, 0.3402], ["H", 0.8333, 0.5, 0.3402], ["H", 0.0, 0.8333, 0.3402], ["H", 0.0, 0.3333, 0.3402], ["Si", 0.0012, 0.5039, 0.0004], ["Si", 0.1655, 0.8357, 0.9995], ["Si", 0.0031, 0.0026, 0.9997], ["Si", 0.1689, 0.3358, 0.0007], ["Si", 0.3363, 0.6707, 0.0013], ["Si", 0.3363, 0.1688, 0.9991], ["Si", 0.5016, 0.4993, 0.9993], ["Si", 0.6681, 0.8375, 0.0018], ["Si", 0.5012, 0.0023, 0.0007], ["Si", 0.6745, 0.3399, 0.9984], ["Si", 0.8375, 0.6718, 0.9994], ["Si", 0.8318, 0.1665, 0.9985], ["C", 0.1675, 0.6694, 0.0139], ["C", 0.3339, 0.0016, 0.0132], ["C", 0.1697, 0.1695, 0.0132], ["C", 0.3358, 0.5016, 0.0138], ["C", 0.5017, 0.8368, 0.0147], ["C", 0.5036, 0.3341, 0.0129], ["C", 0.668, 0.6685, 0.013], ["C", 0.8364, 0.0034, 0.0136], ["C", 0.6685, 0.1701, 0.0131], ["C", 0.8365, 0.505, 0.0134], ["C", 0.0009, 0.8364, 0.0139], ["C", 0.9998, 0.3346, 0.0127], ["Si", 0.1664, 0.6672, 0.0549], ["Si", 0.3334, 0.0004, 0.0546], ["Si", 0.1674, 0.1671, 0.0546], ["Si", 0.3339, 0.5, 0.0549], ["Si", 0.5002, 0.834, 0.0554], ["Si", 0.5007, 0.3332, 0.0543], ["Si", 0.6669, 0.6667, 0.0546], ["Si", 0.8341, 0.0009, 0.0547], ["Si", 0.6671, 0.1676, 0.0544], ["Si", 0.8338, 0.5009, 0.0547], ["Si", 0.9999, 0.8336, 0.0548], ["Si", 0.9995, 0.3332, 0.0545], ["C", 0.1667, 0.5, 0.0684], ["C", 0.3333, 0.8333, 0.0684], ["C", 0.1667, 1.0, 0.0684], ["C", 0.3333, 0.3333, 0.0684], ["C", 0.5, 0.6667, 0.0684], ["C", 0.5, 0.1667, 0.0684], ["C", 0.6667, 0.5, 0.0684], ["C", 0.8333, 0.8333, 0.0684], ["C", 0.6667, 1.0, 0.0684], ["C", 0.8333, 0.3333, 0.0684], ["C", 0.0, 0.6667, 0.0684], ["C", 0.0, 0.1667, 0.0684], ["Si", 0.1667, 0.5, 0.1096], ["Si", 0.3333, 0.8333, 0.1096], ["Si", 0.1667, 1.0, 0.1096], ["Si", 0.3333, 0.3333, 0.1096], ["Si", 0.5, 0.6667, 0.1096], ["Si", 0.5, 0.1667, 0.1096], ["Si", 0.6667, 0.5, 0.1096], ["Si", 0.8333, 0.8333, 0.1096], ["Si", 0.6667, 1.0, 0.1096], ["Si", 0.8333, 0.3333, 0.1096], ["Si", 0.0, 0.6667, 0.1096], ["Si", 0.0, 0.1667, 0.1096], ["C", 0.1667, 0.6667, 0.1233], ["C", 0.3333, 0.0, 0.1233], ["C", 0.1667, 0.1667, 0.1233], ["C", 0.3333, 0.5, 0.1233], ["C", 0.5, 0.8333, 0.1233], ["C", 0.5, 0.3333, 0.1233], ["C", 0.6667, 0.6667, 0.1233], ["C", 0.8333, 0.0, 0.1233], ["C", 0.6667, 0.1667, 0.1233], ["C", 0.8333, 0.5, 0.1233], ["C", 0.0, 0.8333, 0.1233], ["C", 0.0, 0.3333, 0.1233], ["Si", 0.1667, 0.6667, 0.1644], ["Si", 0.3333, 0.0, 0.1644], ["Si", 0.1667, 0.1667, 0.1644], ["Si", 0.3333, 0.5, 0.1644], ["Si", 0.5, 0.8333, 0.1644], ["Si", 0.5, 0.3333, 0.1644], ["Si", 0.6667, 0.6667, 0.1644], ["Si", 0.8333, 0.0, 0.1644], ["Si", 0.6667, 0.1667, 0.1644], ["Si", 0.8333, 0.5, 0.1644], ["Si", 0.0, 0.8333, 0.1644], ["Si", 0.0, 0.3333, 0.1644], ["C", 1.0, 0.5, 0.178], ["C", 0.1667, 0.8333, 0.178], ["C", 0.0, 0.0, 0.178], ["C", 0.1667, 0.3333, 0.178], ["C", 0.3333, 0.6667, 0.178], ["C", 0.3333, 0.1667, 0.178], ["C", 0.5, 0.5, 0.178], ["C", 0.6667, 0.8333, 0.178], ["C", 0.5, 1.0, 0.178], ["C", 0.6667, 0.3333, 0.178], ["C", 0.8333, 0.6667, 0.178], ["C", 0.8333, 0.1667, 0.178], ["Si", 1.0, 0.5, 0.2192], ["Si", 0.1667, 0.8333, 0.2192], ["Si", 0.0, 0.0, 0.2192], ["Si", 0.1667, 0.3333, 0.2192], ["Si", 0.3333, 0.6667, 0.2192], ["Si", 0.3333, 0.1667, 0.2192], ["Si", 0.5, 0.5, 0.2192], ["Si", 0.6667, 0.8333, 0.2192], ["Si", 0.5, 1.0, 0.2192], ["Si", 0.6667, 0.3333, 0.2192], ["Si", 0.8333, 0.6667, 0.2192], ["Si", 0.8333, 0.1667, 0.2192], ["C", 0.1667, 0.6667, 0.2329], ["C", 0.3333, 0.0, 0.2329], ["C", 0.1667, 0.1667, 0.2329], ["C", 0.3333, 0.5, 0.2329], ["C", 0.5, 0.8333, 0.2329], ["C", 0.5, 0.3333, 0.2329], ["C", 0.6667, 0.6667, 0.2329], ["C", 0.8333, 0.0, 0.2329], ["C", 0.6667, 0.1667, 0.2329], ["C", 0.8333, 0.5, 0.2329], ["C", 0.0, 0.8333, 0.2329], ["C", 0.0, 0.3333, 0.2329], ["H", 0.1667, 0.6667, 0.2562], ["H", 0.3333, 0.0, 0.2562], ["H", 0.1667, 0.1667, 0.2562], ["H", 0.3333, 0.5, 0.2562], ["H", 0.5, 0.8333, 0.2562], ["H", 0.5, 0.3333, 0.2562], ["H", 0.6667, 0.6667, 0.2562], ["H", 0.8333, 0.0, 0.2562], ["H", 0.6667, 0.1667, 0.2562], ["H", 0.8333, 0.5, 0.2562], ["H", 0.0, 0.8333, 0.2562], ["H", 0.0, 0.3333, 0.2562], ["O", 0.9108, 0.6139, 0.7545], ["O", 0.0107, 0.5259, 0.6332], ["Ga", 0.315, 0.4667, 0.8938], ["O", 0.022, 0.1731, 0.9135], ["O", 0.3499, 0.8743, 0.6809], ["Y", 0.0545, 0.1273, 0.7898], ["Ga", 0.0076, 0.811, 0.7541], ["O", 0.5356, 0.1509, 0.9097], ["O", 0.8229, 0.3575, 0.6841], ["O", 0.6351, 0.0833, 0.6838], ["Ga", 0.8083, 0.9487, 0.8307], ["O", 0.1579, 0.8853, 0.7287], ["O", 0.5099, 0.613, 0.8956], ["O", 0.9712, 0.6868, 0.8447], ["Ga", 0.7194, 0.2263, 0.6543], ["Y", 0.3284, 0.961, 0.9311], ["Ga", 0.5301, 0.7774, 0.8762], ["Ga", 0.2989, 0.4277, 0.7804], ["O", 0.8167, 0.153, 0.9629], ["O", 0.7179, 0.853, 0.6842], ["O", 0.1625, 0.3222, 0.6346], ["O", 0.3186, 0.3139, 0.9127], ["O", 0.4039, 0.6093, 0.7963], ["O", 0.3347, 0.1687, 0.9629], ["O", 0.0054, 0.0376, 0.8359], ["O", 0.2859, 0.8711, 0.8884], ["Ga", 0.9799, 0.2935, 0.8929], ["O", 0.2845, 0.2745, 0.8012], ["Y", 0.1252, 0.6435, 0.881], ["O", 0.0679, 0.6329, 0.6869], ["O", 0.9421, 0.7867, 0.6804], ["O", 0.6241, 0.5247, 0.6962], ["Y", 0.159, 0.4921, 0.6667], ["O", 0.9171, 0.8958, 0.7346], ["Ga", 0.0349, 0.2098, 0.718], ["O", 0.0001, 0.9996, 0.6328], ["Y", 0.5278, 0.8516, 0.6624], ["O", 0.6958, 0.3597, 0.963], ["O", 0.6818, 0.8345, 0.6308], ["Y", 0.8159, 0.536, 0.7064], ["O", 0.0201, 0.0981, 0.6859], ["Ga", 0.4088, 0.6307, 0.7257], ["O", 0.2651, 0.6746, 0.7359], ["Y", 0.7928, 0.6655, 0.8753], ["Ga", 0.1564, 0.1754, 0.9396], ["Ga", 0.6618, 0.9981, 0.9458], ["O", 0.0978, 0.3493, 0.7781], ["O", 0.2306, 0.051, 0.6795], ["O", 0.1571, 0.3615, 0.8692], ["O", 0.7431, 0.7982, 0.7993], ["Y", 0.6536, 0.6817, 0.936], ["O", 0.1597, 0.0187, 0.9171], ["O", 0.8242, 0.168, 0.6324], ["Y", 0.4847, 0.311, 0.8222], ["Ga", 0.3358, 0.7312, 0.8154], ["O", 0.3422, 0.1568, 0.8567], ["O", 0.009, 0.6978, 0.9145], ["O", 0.333, 0.6689, 0.9661], ["Ga", 0.3246, 0.9936, 0.6537], ["O", 0.9414, 0.4352, 0.9046], ["O", 0.0289, 0.8674, 0.7917], ["O", 0.1453, 0.6433, 0.7982], ["O", 0.2886, 0.888, 0.8253], ["Ga", 0.8386, 0.8484, 0.6545], ["Y", 0.5193, 0.3255, 0.9312], ["Ga", 0.1779, 0.514, 0.9491], ["Ga", 0.6491, 0.1082, 0.8862], ["O", 0.4056, 0.6224, 0.6857], ["O", 0.5028, 0.9963, 0.9647], ["O", 0.3297, 0.6676, 0.6338], ["O", 0.8457, 0.6806, 0.9634], ["O", 0.321, 0.1547, 0.6315], ["O", 0.5083, 0.881, 0.798], ["Y", 0.7839, 0.619, 0.8018], ["Ga", 0.0664, 0.9591, 0.7026], ["O", 0.6581, 0.3261, 0.6323], ["O", 0.6593, 0.5109, 0.8405], ["O", 0.8347, 0.1044, 0.73], ["O", 0.2328, 0.5638, 0.9122], ["O", 0.0162, 0.0078, 0.964], ["Y", 0.0508, 0.4969, 0.7557], ["Ga", 0.8743, 0.5178, 0.9336], ["O", 0.1558, 0.168, 0.7401], ["O", 0.846, 0.6828, 0.632], ["O", 0.804, 0.0848, 0.8068], ["O", 0.4866, 0.0049, 0.6319], ["Ga", 0.1789, 0.1729, 0.6572], ["O", 0.1585, 0.841, 0.9642], ["Ga", 0.6256, 0.0693, 0.8113], ["O", 0.502, 0.5066, 0.6333], ["Ga", 0.7587, 0.9052, 0.7215], ["O", 0.4691, 0.2277, 0.7321], ["O", 0.3759, 0.4609, 0.7429], ["O", 0.1696, 0.341, 0.9642], ["Ga", 0.5763, 0.7681, 0.7824], ["O", 0.5539, 0.0497, 0.8504], ["O", 0.3579, 0.6993, 0.8554], ["Ga", 0.343, 0.2864, 0.7233], ["Ga", 0.3614, 0.9967, 0.858], ["O", 0.5783, 0.1976, 0.7962], ["O", 0.7115, 0.515, 0.914], ["O", 0.0763, 0.3944, 0.7129], ["Ga", 0.9994, 0.8503, 0.9356], ["O", 0.8246, 0.1728, 0.8714], ["O", 0.6631, 0.8454, 0.9659], ["O", 0.1678, 0.8401, 0.6315], ["O", 0.5079, 0.495, 0.9639], ["Ga", 0.2235, 0.7794, 0.7092], ["Ga", 0.0105, 0.6924, 0.6522], ["Ga", 0.1032, 0.7793, 0.8148], ["O", 0.7742, 0.3369, 0.742], ["Ga", 0.7521, 0.2071, 0.7122], ["O", 0.6035, 0.4478, 0.7815], ["Ga", 0.4813, 0.4958, 0.6721], ["Ga", 0.6008, 0.2979, 0.7607], ["O", 0.3089, 0.3318, 0.6848], ["Y", 0.1392, 0.1354, 0.8751], ["O", 0.7022, 0.8209, 0.8587], ["O", 0.0075, 0.5064, 0.9637], ["O", 0.5864, 0.7787, 0.742], ["O", 0.5947, 0.9281, 0.908], ["O", 0.8439, 0.823, 0.912]]}, "structure_after_r2scan": {"lattice_angstrom": [[9.228, 5.328, 0.0], [-9.228, 5.328, 0.0], [0.0, 0.0, 45.944]], "sites_fractional": [["Si", 0.9998, 0.5021, 0.597], ["Si", 0.1659, 0.8331, 0.5949], ["Si", 0.9989, 0.9987, 0.5965], ["Si", 0.1649, 0.33, 0.598], ["Si", 0.3309, 0.6641, 0.598], ["Si", 0.3319, 0.1656, 0.596], ["Si", 0.4986, 0.4992, 0.5981], ["Si", 0.6693, 0.8326, 0.5952], ["Si", 0.4977, 0.0001, 0.5959], ["Si", 0.6631, 0.3303, 0.5972], ["Si", 0.8319, 0.6656, 0.5956], ["Si", 0.8307, 0.1655, 0.5971], ["C", 0.1666, 0.6666, 0.5828], ["C", 0.3321, 0.9996, 0.5822], ["C", 0.1651, 0.1657, 0.5832], ["C", 0.3311, 0.4978, 0.5841], ["C", 0.4992, 0.832, 0.5838], ["C", 0.4985, 0.3332, 0.5834], ["C", 0.6651, 0.6641, 0.5827], ["C", 0.8343, 0.001, 0.5826], ["C", 0.6648, 0.1653, 0.5826], ["C", 0.8316, 0.4982, 0.5834], ["C", 0.999, 0.8328, 0.5823], ["C", 0.9999, 0.3339, 0.5842], ["Si", 0.1667, 0.6663, 0.5418], ["Si", 0.3332, 0.0, 0.5414], ["Si", 0.1662, 0.1668, 0.5419], ["Si", 0.3327, 0.4994, 0.5425], ["Si", 0.4997, 0.8329, 0.5421], ["Si", 0.4998, 0.3335, 0.5421], ["Si", 0.6661, 0.6656, 0.5417], ["Si", 0.8337, 0.0005, 0.5417], ["Si", 0.6663, 0.1664, 0.5418], ["Si", 0.8329, 0.4994, 0.542], ["Si", 0.9997, 0.8333, 0.5415], ["Si", 0.0003, 0.3337, 0.5424], ["C", 0.1667, 0.5, 0.5281], ["C", 0.3333, 0.8333, 0.5281], ["C", 0.1667, 1.0, 0.5281], ["C", 0.3333, 0.3333, 0.5281], ["C", 0.5, 0.6667, 0.5281], ["C", 0.5, 0.1667, 0.5281], ["C", 0.6667, 0.5, 0.5281], ["C", 0.8333, 0.8333, 0.5281], ["C", 0.6667, 1.0, 0.5281], ["C", 0.8333, 0.3333, 0.5281], ["C", 0.0, 0.6667, 0.5281], ["C", 0.0, 0.1667, 0.5281], ["Si", 0.1667, 0.5, 0.4869], ["Si", 0.3333, 0.8333, 0.4869], ["Si", 0.1667, 1.0, 0.4869], ["Si", 0.3333, 0.3333, 0.4869], ["Si", 0.5, 0.6667, 0.4869], ["Si", 0.5, 0.1667, 0.4869], ["Si", 0.6667, 0.5, 0.4869], ["Si", 0.8333, 0.8333, 0.4869], ["Si", 0.6667, 1.0, 0.4869], ["Si", 0.8333, 0.3333, 0.4869], ["Si", 0.0, 0.6667, 0.4869], ["Si", 0.0, 0.1667, 0.4869], ["C", 0.1667, 0.6667, 0.4731], ["C", 0.3333, 0.0, 0.4731], ["C", 0.1667, 0.1667, 0.4731], ["C", 0.3333, 0.5, 0.4731], ["C", 0.5, 0.8333, 0.4731], ["C", 0.5, 0.3333, 0.4731], ["C", 0.6667, 0.6667, 0.4731], ["C", 0.8333, 0.0, 0.4731], ["C", 0.6667, 0.1667, 0.4731], ["C", 0.8333, 0.5, 0.4731], ["C", 0.0, 0.8333, 0.4731], ["C", 0.0, 0.3333, 0.4731], ["Si", 0.1667, 0.6667, 0.4321], ["Si", 0.3333, 0.0, 0.4321], ["Si", 0.1667, 0.1667, 0.4321], ["Si", 0.3333, 0.5, 0.4321], ["Si", 0.5, 0.8333, 0.4321], ["Si", 0.5, 0.3333, 0.4321], ["Si", 0.6667, 0.6667, 0.4321], ["Si", 0.8333, 0.0, 0.4321], ["Si", 0.6667, 0.1667, 0.4321], ["Si", 0.8333, 0.5, 0.4321], ["Si", 0.0, 0.8333, 0.4321], ["Si", 0.0, 0.3333, 0.4321], ["C", 1.0, 0.5, 0.4185], ["C", 0.1667, 0.8333, 0.4185], ["C", 0.0, 0.0, 0.4185], ["C", 0.1667, 0.3333, 0.4185], ["C", 0.3333, 0.6667, 0.4185], ["C", 0.3333, 0.1667, 0.4185], ["C", 0.5, 0.5, 0.4185], ["C", 0.6667, 0.8333, 0.4185], ["C", 0.5, 1.0, 0.4185], ["C", 0.6667, 0.3333, 0.4185], ["C", 0.8333, 0.6667, 0.4185], ["C", 0.8333, 0.1667, 0.4185], ["Si", 1.0, 0.5, 0.3773], ["Si", 0.1667, 0.8333, 0.3773], ["Si", 0.0, 0.0, 0.3773], ["Si", 0.1667, 0.3333, 0.3773], ["Si", 0.3333, 0.6667, 0.3773], ["Si", 0.3333, 0.1667, 0.3773], ["Si", 0.5, 0.5, 0.3773], ["Si", 0.6667, 0.8333, 0.3773], ["Si", 0.5, 1.0, 0.3773], ["Si", 0.6667, 0.3333, 0.3773], ["Si", 0.8333, 0.6667, 0.3773], ["Si", 0.8333, 0.1667, 0.3773], ["C", 0.1667, 0.6667, 0.3635], ["C", 0.3333, 0.0, 0.3635], ["C", 0.1667, 0.1667, 0.3635], ["C", 0.3333, 0.5, 0.3635], ["C", 0.5, 0.8333, 0.3635], ["C", 0.5, 0.3333, 0.3635], ["C", 0.6667, 0.6667, 0.3635], ["C", 0.8333, 0.0, 0.3635], ["C", 0.6667, 0.1667, 0.3635], ["C", 0.8333, 0.5, 0.3635], ["C", 0.0, 0.8333, 0.3635], ["C", 0.0, 0.3333, 0.3635], ["H", 0.1667, 0.6667, 0.3402], ["H", 0.3333, 0.0, 0.3402], ["H", 0.1667, 0.1667, 0.3402], ["H", 0.3333, 0.5, 0.3402], ["H", 0.5, 0.8333, 0.3402], ["H", 0.5, 0.3333, 0.3402], ["H", 0.6667, 0.6667, 0.3402], ["H", 0.8333, 0.0, 0.3402], ["H", 0.6667, 0.1667, 0.3402], ["H", 0.8333, 0.5, 0.3402], ["H", 0.0, 0.8333, 0.3402], ["H", 0.0, 0.3333, 0.3402], ["Si", 0.9999, 0.5015, 0.0003], ["Si", 0.1638, 0.833, 0.9996], ["Si", 0.0013, 0.0, 0.9999], ["Si", 0.1674, 0.3331, 0.0007], ["Si", 0.335, 0.6684, 0.001], ["Si", 0.3343, 0.1661, 0.9992], ["Si", 0.4999, 0.497, 0.9992], ["Si", 0.6668, 0.8352, 0.0017], ["Si", 0.4999, 0.0002, 0.0007], ["Si", 0.6734, 0.3376, 0.9983], ["Si", 0.8361, 0.6699, 0.9995], ["Si", 0.8303, 0.1641, 0.9984], ["C", 0.1666, 0.6674, 0.0137], ["C", 0.3327, 0.9994, 0.0131], ["C", 0.1682, 0.1673, 0.0132], ["C", 0.3345, 0.4997, 0.0137], ["C", 0.5004, 0.8346, 0.0145], ["C", 0.5024, 0.332, 0.0127], ["C", 0.6667, 0.6664, 0.013], ["C", 0.8351, 0.0013, 0.0136], ["C", 0.6673, 0.1683, 0.013], ["C", 0.8355, 0.5031, 0.0133], ["C", 0.9998, 0.8343, 0.0139], ["C", 0.9985, 0.3323, 0.0126], ["Si", 0.1663, 0.6669, 0.0547], ["Si", 0.3332, 1.0, 0.0545], ["Si", 0.1671, 0.1668, 0.0546], ["Si", 0.3337, 0.4997, 0.0548], ["Si", 0.4998, 0.8335, 0.0552], ["Si", 0.5004, 0.3327, 0.0542], ["Si", 0.6667, 0.6664, 0.0545], ["Si", 0.8339, 0.0005, 0.0547], ["Si", 0.6668, 0.1672, 0.0544], ["Si", 0.8337, 0.5006, 0.0546], ["Si", 0.9997, 0.8333, 0.0548], ["Si", 0.9992, 0.3327, 0.0544], ["C", 0.1667, 0.5, 0.0684], ["C", 0.3333, 0.8333, 0.0684], ["C", 0.1667, 1.0, 0.0684], ["C", 0.3333, 0.3333, 0.0684], ["C", 0.5, 0.6667, 0.0684], ["C", 0.5, 0.1667, 0.0684], ["C", 0.6667, 0.5, 0.0684], ["C", 0.8333, 0.8333, 0.0684], ["C", 0.6667, 1.0, 0.0684], ["C", 0.8333, 0.3333, 0.0684], ["C", 0.0, 0.6667, 0.0684], ["C", 0.0, 0.1667, 0.0684], ["Si", 0.1667, 0.5, 0.1096], ["Si", 0.3333, 0.8333, 0.1096], ["Si", 0.1667, 1.0, 0.1096], ["Si", 0.3333, 0.3333, 0.1096], ["Si", 0.5, 0.6667, 0.1096], ["Si", 0.5, 0.1667, 0.1096], ["Si", 0.6667, 0.5, 0.1096], ["Si", 0.8333, 0.8333, 0.1096], ["Si", 0.6667, 1.0, 0.1096], ["Si", 0.8333, 0.3333, 0.1096], ["Si", 0.0, 0.6667, 0.1096], ["Si", 0.0, 0.1667, 0.1096], ["C", 0.1667, 0.6667, 0.1233], ["C", 0.3333, 0.0, 0.1233], ["C", 0.1667, 0.1667, 0.1233], ["C", 0.3333, 0.5, 0.1233], ["C", 0.5, 0.8333, 0.1233], ["C", 0.5, 0.3333, 0.1233], ["C", 0.6667, 0.6667, 0.1233], ["C", 0.8333, 0.0, 0.1233], ["C", 0.6667, 0.1667, 0.1233], ["C", 0.8333, 0.5, 0.1233], ["C", 0.0, 0.8333, 0.1233], ["C", 0.0, 0.3333, 0.1233], ["Si", 0.1667, 0.6667, 0.1644], ["Si", 0.3333, 0.0, 0.1644], ["Si", 0.1667, 0.1667, 0.1644], ["Si", 0.3333, 0.5, 0.1644], ["Si", 0.5, 0.8333, 0.1644], ["Si", 0.5, 0.3333, 0.1644], ["Si", 0.6667, 0.6667, 0.1644], ["Si", 0.8333, 0.0, 0.1644], ["Si", 0.6667, 0.1667, 0.1644], ["Si", 0.8333, 0.5, 0.1644], ["Si", 0.0, 0.8333, 0.1644], ["Si", 0.0, 0.3333, 0.1644], ["C", 1.0, 0.5, 0.178], ["C", 0.1667, 0.8333, 0.178], ["C", 0.0, 0.0, 0.178], ["C", 0.1667, 0.3333, 0.178], ["C", 0.3333, 0.6667, 0.178], ["C", 0.3333, 0.1667, 0.178], ["C", 0.5, 0.5, 0.178], ["C", 0.6667, 0.8333, 0.178], ["C", 0.5, 1.0, 0.178], ["C", 0.6667, 0.3333, 0.178], ["C", 0.8333, 0.6667, 0.178], ["C", 0.8333, 0.1667, 0.178], ["Si", 1.0, 0.5, 0.2192], ["Si", 0.1667, 0.8333, 0.2192], ["Si", 0.0, 0.0, 0.2192], ["Si", 0.1667, 0.3333, 0.2192], ["Si", 0.3333, 0.6667, 0.2192], ["Si", 0.3333, 0.1667, 0.2192], ["Si", 0.5, 0.5, 0.2192], ["Si", 0.6667, 0.8333, 0.2192], ["Si", 0.5, 1.0, 0.2192], ["Si", 0.6667, 0.3333, 0.2192], ["Si", 0.8333, 0.6667, 0.2192], ["Si", 0.8333, 0.1667, 0.2192], ["C", 0.1667, 0.6667, 0.2329], ["C", 0.3333, 0.0, 0.2329], ["C", 0.1667, 0.1667, 0.2329], ["C", 0.3333, 0.5, 0.2329], ["C", 0.5, 0.8333, 0.2329], ["C", 0.5, 0.3333, 0.2329], ["C", 0.6667, 0.6667, 0.2329], ["C", 0.8333, 0.0, 0.2329], ["C", 0.6667, 0.1667, 0.2329], ["C", 0.8333, 0.5, 0.2329], ["C", 0.0, 0.8333, 0.2329], ["C", 0.0, 0.3333, 0.2329], ["H", 0.1667, 0.6667, 0.2562], ["H", 0.3333, 0.0, 0.2562], ["H", 0.1667, 0.1667, 0.2562], ["H", 0.3333, 0.5, 0.2562], ["H", 0.5, 0.8333, 0.2562], ["H", 0.5, 0.3333, 0.2562], ["H", 0.6667, 0.6667, 0.2562], ["H", 0.8333, 0.0, 0.2562], ["H", 0.6667, 0.1667, 0.2562], ["H", 0.8333, 0.5, 0.2562], ["H", 0.0, 0.8333, 0.2562], ["H", 0.0, 0.3333, 0.2562], ["O", 0.9083, 0.6027, 0.7548], ["O", 0.0091, 0.5216, 0.6331], ["Ga", 0.3073, 0.4567, 0.8939], ["O", 0.0165, 0.1656, 0.9142], ["O", 0.347, 0.8659, 0.6808], ["Y", 0.0533, 0.1174, 0.7905], ["Ga", 0.0045, 0.8003, 0.7542], ["O", 0.5296, 0.1449, 0.9094], ["O", 0.82, 0.3484, 0.6843], ["O", 0.6328, 0.0744, 0.6836], ["Ga", 0.8032, 0.935, 0.8309], ["O", 0.1539, 0.8741, 0.7287], ["O", 0.5019, 0.6038, 0.8963], ["O", 0.9681, 0.6782, 0.8452], ["Ga", 0.7158, 0.2184, 0.6542], ["Y", 0.3242, 0.955, 0.9316], ["Ga", 0.5243, 0.7678, 0.8767], ["Ga", 0.2966, 0.4165, 0.7804], ["O", 0.8142, 0.1494, 0.9628], ["O", 0.7142, 0.8428, 0.6843], ["O", 0.1612, 0.3178, 0.6346], ["O", 0.3124, 0.3045, 0.9125], ["O", 0.3979, 0.5996, 0.7958], ["O", 0.3304, 0.1631, 0.9628], ["O", 0.9998, 0.0231, 0.8363], ["O", 0.2804, 0.8615, 0.889], ["Ga", 0.974, 0.2849, 0.8934], ["O", 0.2829, 0.2644, 0.8015], ["Y", 0.1177, 0.6353, 0.8813], ["O", 0.0645, 0.6255, 0.6868], ["O", 0.9403, 0.7806, 0.68], ["O", 0.622, 0.5131, 0.696], ["Y", 0.1565, 0.4862, 0.6661], ["O", 0.9119, 0.8816, 0.7345], ["Ga", 0.0315, 0.2006, 0.7182], ["O", 0.9993, 0.996, 0.6328], ["Y", 0.5245, 0.8423, 0.6621], ["O", 0.6946, 0.3565, 0.9627], ["O", 0.6815, 0.8321, 0.6307], ["Y", 0.8138, 0.5261, 0.7067], ["O", 0.0187, 0.0906, 0.6861], ["Ga", 0.4055, 0.6197, 0.7256], ["O", 0.2613, 0.6634, 0.7355], ["Y", 0.7884, 0.6561, 0.8757], ["Ga", 0.1521, 0.1682, 0.9401], ["Ga", 0.6591, 0.9938, 0.9461], ["O", 0.0954, 0.3387, 0.7782], ["O", 0.228, 0.0428, 0.6797], ["O", 0.1494, 0.3498, 0.8693], ["O", 0.7379, 0.7857, 0.7993], ["Y", 0.6492, 0.677, 0.9362], ["O", 0.1538, 0.0099, 0.9171], ["O", 0.8233, 0.1639, 0.6323], ["Y", 0.4818, 0.2995, 0.823], ["Ga", 0.3311, 0.7206, 0.8159], ["O", 0.3324, 0.1453, 0.8568], ["O", 0.0015, 0.6881, 0.9147], ["O", 0.3308, 0.6645, 0.9656], ["Ga", 0.3237, 0.9879, 0.6538], ["O", 0.9306, 0.4254, 0.9038], ["O", 0.0264, 0.8582, 0.7918], ["O", 0.1412, 0.6341, 0.7986], ["O", 0.2848, 0.8781, 0.826], ["Ga", 0.8369, 0.843, 0.6542], ["Y", 0.5138, 0.3193, 0.9317], ["Ga", 0.1748, 0.5076, 0.9495], ["Ga", 0.644, 0.1002, 0.8867], ["O", 0.4038, 0.6129, 0.6857], ["O", 0.5005, 0.9936, 0.9645], ["O", 0.327, 0.6615, 0.6336], ["O", 0.8423, 0.6782, 0.9634], ["O", 0.3187, 0.1493, 0.6317], ["O", 0.5057, 0.8708, 0.7992], ["Y", 0.7798, 0.6071, 0.8021], ["Ga", 0.0638, 0.9502, 0.7027], ["O", 0.6565, 0.3207, 0.6324], ["O", 0.6559, 0.5009, 0.8407], ["O", 0.8313, 0.0932, 0.7299], ["O", 0.2219, 0.5509, 0.9121], ["O", 0.0132, 0.003, 0.9641], ["Y", 0.0494, 0.4871, 0.7559], ["Ga", 0.867, 0.5072, 0.9339], ["O", 0.1515, 0.1568, 0.7403], ["O", 0.8447, 0.6789, 0.6317], ["O", 0.7997, 0.0731, 0.8075], ["O", 0.4854, 0.9998, 0.632], ["Ga", 0.176, 0.1649, 0.657], ["O", 0.155, 0.8355, 0.9641], ["Ga", 0.6222, 0.0593, 0.8122], ["O", 0.5012, 0.5033, 0.6332], ["Ga", 0.755, 0.8938, 0.7217], ["O", 0.4613, 0.2138, 0.7332], ["O", 0.3723, 0.4499, 0.7428], ["O", 0.1675, 0.3358, 0.9642], ["Ga", 0.5716, 0.758, 0.7825], ["O", 0.5489, 0.0442, 0.8509], ["O", 0.3523, 0.6878, 0.8558], ["Ga", 0.3386, 0.2744, 0.7231], ["Ga", 0.3555, 0.9878, 0.8587], ["O", 0.5757, 0.1869, 0.7967], ["O", 0.705, 0.5079, 0.9141], ["O", 0.0731, 0.385, 0.713], ["Ga", 0.9938, 0.8422, 0.9361], ["O", 0.819, 0.1618, 0.8719], ["O", 0.6618, 0.8418, 0.9657], ["O", 0.1666, 0.8359, 0.6315], ["O", 0.5053, 0.4907, 0.9637], ["Ga", 0.2208, 0.7703, 0.7091], ["Ga", 0.0089, 0.6876, 0.652], ["Ga", 0.0997, 0.7709, 0.8153], ["O", 0.7687, 0.3247, 0.742], ["Ga", 0.75, 0.1973, 0.7122], ["O", 0.6003, 0.436, 0.7818], ["Ga", 0.4799, 0.4868, 0.6719], ["Ga", 0.5964, 0.2854, 0.7611], ["O", 0.3084, 0.3223, 0.6848], ["Y", 0.13, 0.1232, 0.8759], ["O", 0.6939, 0.8081, 0.8587], ["O", 0.005, 0.5016, 0.9635], ["O", 0.5816, 0.7698, 0.7421], ["O", 0.5897, 0.9203, 0.9084], ["O", 0.8398, 0.8162, 0.9116]]}, "definitions": "The barrier for holes is the channel's valence edge less the insulator's, and that for electrons is the insulator's conduction edge less the channel's. By our own rule, the glass's valence edge passes over one filled level for every 20 anions, which in oxides usually puts it 0.2 to 0.7 eV under the highest, and with nitrogen can put it further. Its conduction edge passes over up to as many empty levels that are spread over fewer than ten atoms.", "run_times": ["r²SCAN and HSE06 on the channel's crystal (8 atoms): 8 s on 16 vCPUs (Intel Xeon).", "melt, quench and vibrations of the glass with PET-MAD, 6 runs (115 atoms): 2,493 to 2,581 s each on 4 vCPUs (AMD EPYC).", "r²SCAN relaxation of the glass in the DFT code, 6 runs (115 atoms): 159 to 598 s each on 16 vCPUs (AMD EPYC, Intel Xeon).", "levels of the glass in the DFT code, once with HSE06 and twice with dielectric-dependent PBE0, 6 runs (115 atoms): 374 to 650 s each on 16 vCPUs (AMD EPYC).", "melt and quench of the insulator on the channel with PET-MAD, 10 runs (290 atoms): 979 to 1,820 s each on 16 vCPUs (AMD EPYC, Intel Xeon).", "r²SCAN relaxation of the stack in the DFT code, 10 runs (386 atoms): 219 to 975 s each on 16 vCPUs (Intel Xeon)."]}